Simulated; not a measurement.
{"formula": "ScMg8Au6", "space_group": "R-3", "property": "optical response and colour of a metal", "method": {"name": "r²SCAN", "program": "dft", "known_error": "In our tests on 21 metals, its reflectance near 633 nm missed the measured one by 4 percentage points in the median, but by 19 to 28 in copper, TiN and AuAl₂, and in an earlier test by 38 in VN."}, "notes": ["The spectrum is that of independent particles, without local fields or spin–orbit coupling. The free electrons' damping isn't calculated, but taken as 0.1 eV. The transitions between bands are smeared by 0.1 eV, and their lifetimes, which would smooth peaks and dips, are left out.", "A reflectance is a flat surface's at normal incidence, and the colour is that of its mirror reflection in daylight. They and ε are means over polarisations. The film is free-standing and has that mean ε, and the sunlight is AM1.5G. The sphere is far smaller than the wavelength, and a value for a range is a mean over photon energy. The dip is the lowest clear local minimum from 390 to 750 nm, and its place is only rough.", "r²SCAN puts the filled d bands of Au too high, so any transitions from them begin too low, in a true metal by some tenths of an eV.", "The lowest plasmon is taken as the first energy at which ε₁ rises through zero with an ε₂ under 2, or under 5 if that zero is sharp. The strongest peak of energy loss can lie far higher. Over 8 eV ε₁ often grazes zero, so the plasmon can be many eV wide, and another zero could have counted. Its energy hasn't been tested against measurement."], "structure": {"cell": {"a": 7.889, "c": 16.849}, "sites": [["Sc", "3a", 0, 0, 0], ["Mg", "6c", 0, 0, 0.3334], ["Mg", "18f", 0.0008, 0.3335, 0.8832], ["Au", "18f", 0.0008, 0.3361, 0.0538]], "relaxed_in": "r²SCAN", "starting_structure": "a calculated one from the Alexandria database"}, "values": {"unscreened_plasma_energy_of_free_electrons_eV": 3.94, "least_unscreened_plasma_energy_over_polarisations_eV": 3.63, "polarisation_of_plasmon_and_onset": "across c", "lowest_plasmon_eV": 9.61, "interband_onset_eV": null, "reflectance_percent": {"450 nm": 65, "550 nm": 62, "633 nm": 56, "650 nm": 56}, "permittivity_at_633_nm": {"ε1": -2.5, "ε2": 20}, "dip_in_reflectance": {"wavelength_nm": 650, "reflectance_percent": 56}, "interband_ε2": {"0.5 eV": 71, "0.75 eV": 37, "1 eV": 27, "1.25 eV": 29, "1.5 eV": 24, "2 eV": 21, "3 eV": 9.4, "5 eV": 4.7}, "plasmonic_quality_−ε1/ε2_at_633_nm": 0.12, "colour_CIELAB": {"L*": 83, "a*": -3, "b*": -3, "C*": 4}, "sunlight_absorbed_by_an_opaque_piece_percent": 36, "daylight_through_a_10_nm_film_percent": 20, "width_of_hyperbolic_range_eV": 0.0, "absorption_of_a_small_sphere_in_water_um2_per_um3": {"400 to 700 nm": 16, "700 to 1350 nm": 5.4}, "mean_interband_ε2_from_800_to_2500_nm": 34}, "ground_state": {"method": "r²SCAN", "program": "dft", "energy_above_hull_meV_per_atom": 35, "magnetic_order": "none"}, "notes_on_the_results": {"notes": ["The free electrons' plasma energy is 3.94 eV (4.1 across c and 3.6 along c). The plasmon is given for light polarised across c, where the crystal conducts best. With the transitions between bands, the lowest plasmon lies at 9.61 eV, where that polarisation's ε₁ rises through zero and ε₂, with the free electrons' part, is 1.2.", "For light polarised across c, the ε₂ of the transitions between bands is already over 1 at 0.3 eV, the lowest energy that is looked at, so no onset is given. A clear window, in which it stays under 1 just above the plasmon, is looked for only where the plasmon lies under 5 eV.", "At 633 nm, by axis, ε is −4.3 + 21i across c and 1.1 + 19i along c. Depending on the polarisation, it reflects 59% across c and 52% along c, a contrast of 7 points.", "Between 0.5 and 5 eV, a small sphere of it in water absorbs with its most prominent peak at 4.09 eV, where its cross-section for each volume is 109 μm² per μm³ and ε is −3.1 + 3.5i for the polarisation that absorbs most. The sphere's plasmon needs ε₁ near −3.5 and a small ε₂.", "From 1.92 eV to 2.11 eV, ε₁ is negative for one polarisation and positive for another, and that is the widest of several such stretches. But to count as hyperbolic it has to be larger in size than ε₂ in both, and no such range is 0.05 eV wide. Within that stretch it comes nearest at 2.00 eV, where ε is −4.5 + 22i across c and 1.6 + 20i along c."]}, "run_times": {"this_property": ["r²SCAN single point with independent-particle optics (15 atoms, 6×6×6 k-mesh, 196 bands, k·p interpolation between the k-points): 31 s on 16 vCPUs (AMD EPYC)."]}}